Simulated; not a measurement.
{"formula": "CuAsO4", "space_group": "C2/m", "property": "point defect", "of": {"defect": "Co on Cu's site"}, "method": {"name": "r²SCAN+rVV10 supercell at one k-point, searched from several starting structures in PBEsol, corrected for its size, and set against HSE06's band edges", "program": "VASP 6.6.1, with our DFT code for the band edges and the permittivity, and pydefect 0.10.1 for the correction", "known_error": "Twenty-nine levels of Ti to Cu, nearly all in tetrahedral semiconductors, were 0.2 eV from measured ones on average, but both in gaps of over 3.5 eV were 0.8 too high; formation energies were 0.5 eV off for Schottky and Frenkel pairs, nearly all in halides, and a like calculation of neutral oxygen vacancies was 0.8 eV off."}, "notes": ["Charges from +2 to −2 were calculated, in a supercell of 72 atoms whose images lie 9.6 Å apart. There, at one mean-value k-point, away from Γ, VASP relaxed 22 defect structures with PBEsol, and then, with r²SCAN+rVV10, the best at each charge that the defect held. A relaxation stops, often at its first step in the second functional, once it is predicted to gain under 4 meV more in the first or 8 meV in the second, and that gain is counted. One that runs out of steps may have up to 50 meV left. The size correction (after Kumagai and Oba) uses a static permittivity of 4.5 to 18.0 by axis.", "The remaining notes are on the crystal's structure and ground state.", "In our tests on oxides and fluorides of Cu or Ag that is beyond divalent, the gap in r²SCAN+rVV10 was typically 45 to 65% narrower than HSE06's, which may itself be too wide."], "caution": "Some of these results are doubtful; see the notes after them.", "values": {"host_band_gap_eV": 2.15, "stable_charges": [1, 0], "further_charges_may_be_stable": true, "transition_levels": [{"charges": "+1/0", "above_valence_band_eV": 0.89, "below_conduction_band_eV": 1.26}], "formation_energy_with_fermi_level_at_valence_band_top_eV": {"+2": 0.34, "+1": -0.25, "0": 0.64}, "formation_energy_with_fermi_level_in_mid_gap_eV": 0.64, "growth_for_these_energies": {"chemical_potentials_from_elements_at_0_K_eV": {"Co": -3.57, "Cu": -1.76}, "in_equilibrium_with": ["the phases into which the crystal would decompose, in its place", "solid CuAs₂O₆ from Alexandria", "solid Cu₃(AsO₄)₂ from the Materials Project", "solid CoAsO₄ (structure by analogy)"]}, "unpaired_electrons": {"+1": 3, "0": 2}, "capture_of_a_carrier": {"charge_before": 1, "captures": "electron", "zero_phonon_line_eV": 1.26, "relaxation_energy_eV": 0.2, "mean_phonon_energy_meV": 63, "huang_rhys_factor": 3.2, "classical_barrier_to_nonradiative_capture_eV": 1.4, "emission_peak_if_radiative_eV": 1.06, "emission_width_at_300_K_eV": 0.29}}, "structure": {"cell": {"a": 9.242, "b": 2.711, "c": 5.917, "beta": 122.2}, "sites": [["Cu", "2a", 0, 0, 0], ["As", "2d", 0, 0.5, 0.5], ["O", "4i", 0.1514, 0, 0.586], ["O", "4i", 0.4394, 0, 0.1384]], "relaxed_in": "r²SCAN+rVV10", "starting_structure": "a calculated one from the Alexandria database"}, "ground_state": {"method": "r²SCAN+rVV10", "program": "our DFT code", "energy_above_hull_meV_per_atom": 95, "magnetic_order": "none"}, "notes_on_the_results": {"notes": ["Aligned by the mean electrostatic potential, HSE06's valence-band top lies 0.98 eV below r²SCAN+rVV10's, and its conduction-band bottom 0.45 eV above r²SCAN+rVV10's, whose gap is 0.72 eV with the supercell's settings. Unless it is said below, a deep level stays put while those edges move, so its depth changes by that edge's shift.", "At a charge of 0, with two unpaired electrons and 88% of the atoms' spin on one Co, it has 4 O at 1.81 Å, where Cu had 4 O at 1.82 Å. At a charge of +1, with three unpaired electrons and 70% of the atoms' spin on one Co, it has 4 O at 1.80 Å, where Cu had 4 O at 1.82 Å.", "By these energies the crystal can't form from O₂ at 1000 K and 1 bar (−1.10 eV for O), so, of the growths that its competing phases allow, the one that needs the least of that gas is taken, whether or not it is the best. These energies put the crystal 90 meV per atom above its competing phases of other formulas, so it is taken as level with them, which narrows the chemical potentials' range or fixes them.", "At a charge of +1 the defect can capture an electron from the conduction-band bottom, which frees 1.26 eV. The atoms then move, by 0.7 amu^½ Å in mass-weighted distance, and give 0.20 eV to phonons, so the emission peaks at 1.06 eV. Of that relaxation, 0.11 eV is the correction for the cell's size, mostly for the ions' polarisation beyond it. The motion and its forces are only those within the cell. By the forces that set off that motion, the phonons' mean energy is 63 meV, and so the Huang–Rhys factor is 3.2. That makes the band 0.26 eV wide at half its height in the cold, and 0.29 eV at 300 K. The two states' parabolas cross 1.4 eV up, which is the classical barrier to capture without light. Any error in HSE06's gap passes into these energies. Stiff modes rule the phonons' mean energy, so the Huang–Rhys factor is a lower bound. This isn't the light of a transition within Co's own d or f shells, which wasn't calculated. The electron is taken from its band's edge, though by this method it first traps itself in this crystal, by perhaps 0.22 eV, which would lower the zero-phonon line by as much. In our tests in GaN, this method's emission peaks were 0.15 to 0.9 eV too low.", "Where Co has a partly filled d or f shell, its levels are less sure, since r²SCAN misplaces such a shell. At a charge of +2 a state with two unpaired electrons lay lowest in PBEsol, but had some of its charge in a band. So the one that was kept, with no unpaired electrons, may be an excited state, and that charge more stable than it seems.", "With the Fermi level at the valence-band top, the formation energy is 6.65 eV at a charge of −2. By these runs that charge is never stable, and in a larger cell the defect may not keep it.", "With the Fermi level less than 0.25 eV above the valence-band top its energy is below zero, so it would form until it had pushed the Fermi level back. No growth is in equilibrium with so unstable a crystal. Its own atoms' chemical potentials are on average 0.09 eV higher than those that are used, and one element's may be many times that, which would shift the formation energies, but not the levels.", "At a charge of +2, where it isn't stable, the last carriers may be the band's own, which only so small a cell holds near the defect. The level (+1/0) lies inside r²SCAN's own valence band, and would leave the gap if it moved with that edge to HSE06's. An electron that might trap itself beside it wasn't sought. Only the nearest neighbours are listed, so longer bonds may be left out.", "The remaining notes are on the crystal's structure and ground state.", "Another structure of this formula, one built by analogy with a form of AuAsO₄, in space group C2/c, lies 16 meV per atom below the crystal."]}, "run_times": {"this_property": ["Our DFT code, r²SCAN single point, 2 runs (6 atoms): 6 s (144 k-points) and 8 s (675 k-points) on 4 vCPUs (AMD EPYC).", "Our DFT code, r²SCAN single point with band energies, 3 runs (6 atoms, 400 k-points): from 7 s (bands at 33 k-points) to 16 s (bands at 498 k-points) on 4 vCPUs (AMD EPYC), summing to 31 s.", "Our DFT code, HSE06 single point with band energies (6 atoms, 240 k-points, bands at 5 k-points): 69 s on 16 vCPUs (AMD EPYC).", "Our DFT code, r²SCAN single point with band energies (6 atoms, 288 k-points, bands at 4 k-points): 8 s on 4 vCPUs (AMD EPYC).", "Our DFT code, r²SCAN DFPT Γ-point phonons, permittivity and Born charges with their ground state (6 atoms, 400 k-points, further k-points of its own for the field's response): 18 s on 16 vCPUs (AMD EPYC).", "pydefect, finite-size charge corrections, 25 runs: 2 to 4 s each on 4 vCPUs, summing to 71 s.", "Its runs, timed or not, include those on the perfect crystal, and any on an element, but not those behind its hull of competing phases."]}}